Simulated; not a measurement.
{"material": "amorphous SiO₂/largely crystalline HfO₂ with an oxide layer of 50% Ge and 50% Nb", "family": "dipole layers between amorphous silica and largely crystalline hafnia", "design": {"dopant": "Nb", "codopant": "Ge", "share": 50}, "added_cations_1e14_per_cm2": {"Ge": 3.63, "Nb": 3.63}, "method": "Learned potentials made this structure. NEP89 quenched the two films, and PET-MAD relaxed them, and then, with every mass set to 25 u, melted the middle of the stack at 5000 K, held it at 3200 K for 4.5 ps, cooled it to 1400 K in 9 ps and then to 100 K, and relaxed it. r²SCAN at 500 eV (PAW, Γ point, dipole correction) then relaxed it for up to 12 steps, towards 0.12 eV/Å. Atoms tagged 0 stayed where the potentials put them, and those tagged 2 moved as one body. The undoped stacks' and crystalline oxides' values were calculated beforehand in the DFT code, with the same PAW files. A threshold shift is the vacuum step of a blank, which is the same stack with a layer of HfO₂, less this stack's.", "check_against_measurements": "This method missed its check: for six elements, differences between mean shifts were 0.32 V off, where 0.25 was allowed and predicting no change gives 0.44. That supports a large change's direction, and not its size. The other quantities are unchecked. No measured shift was compared for Ge. No measured shift was compared for Nb.", "limits": "There is no silicon channel, gate metal or fixed charge, and the layer was put at the interface by hand. The potentials have no explicit long-range electrostatics. PET-MAD's energies favour large dipoles more than r²SCAN's do, so it probably exaggerates differences between layers. The slab's free faces can set its gap. The melt's height is fixed by an assumed volume for each oxide, which the added thickness mostly repeats.", "note": "This is one small glass. Its step scatters from glass to glass by 0.6 to 1.2 V, depending on the layer, so only the mean of many is a prediction. A state's shares are as the DFT code divides it among the atoms, and another division would give other shares.", "zero_of_the_shifts": "The blank only adds HfO₂ to HfO₂, which should shift nothing, yet its vacuum step lies 0.26 ± 0.05 V from that of the stack with no layer, for an unknown cause. So the zero of these shifts is unsure by about that much, and those from the blank were mostly more negative than the measured ones. This layer's mean shift is negative from the blank and positive from the stack with no layer, so the calculation doesn't show which way it moves a threshold.", "threshold_shift_of_all_cells_V": {"mean": -0.135, "standard_error": 0.064, "cells": 125, "mean_from_the_stack_with_no_layer": 0.124}, "r2SCAN": {"vacuum_step_hafnia_less_silica_eV": -1.813, "slab_gap_eV": 3.965, "highest_filled_state_shares": {"O": 0.94, "Si": 0.0, "Hf": 0.05, "Nb": 0.01, "Ge": 0.0}, "lowest_empty_state_shares": {"O": 0.32, "Si": 0.0, "Hf": 0.04, "Nb": 0.63, "Ge": 0.0}, "threshold_shift_V": 0.111, "largest_force_left_eV_per_angstrom": 0.044, "dopants": {"Ge": {"effective_coordination_number": 4.12, "oxygen_bond_angstrom": 1.769, "share_of_its_oxygens_on_Si": 0.53, "share_of_its_oxygens_on_Hf": 0.35}, "Nb": {"effective_coordination_number": 4.76, "oxygen_bond_angstrom": 1.919, "share_of_its_oxygens_on_Si": 0.39, "share_of_its_oxygens_on_Hf": 0.33}}, "Si_O_Si_bridges": 39, "oxygens_on_one_Si": 18, "O_O_bonds": 0}, "structure_from_the_learned_potentials": {"cell_angstrom": [10.5, 10.5, 29.0], "elements": "O O O O O Si Si Si Si O Si Si O O O O O O O O Si Si O O Si Si O O O O Si O O Si Si O O Si O O Si Si Si Si O Si O O O O O O Si Si O O O Si O O O O O Si O O O O O Si O O Hf O Hf Hf Hf Hf O O O O O O O O O O O Hf O O O O O O O O O O O O O O Hf Hf Hf O O O O O Hf Hf Hf O O O O O Hf Hf Hf Hf Hf Hf O Hf O Hf Hf O O O O O Hf Hf O O Hf O O O Nb Nb Ge O Nb O O O Nb O O O O O O Ge O O Ge O O O O Ge O O", "tags": "01101001111001001110010101100011110000111111101110000111000000000011100122111121112121122122212112121221121221212121121212212222112211112122211211111111111111111111111111", "positions_angstrom": [[1.5, 6.109, 8.348], [0.622, 1.938, 11.223], [0.382, 9.841, 11.351], [9.453, 1.032, 5.021], [7.428, 4.069, 12.68], [4.208, 8.184, 6.026], [9.647, 2.476, 5.816], [8.763, 4.853, 13.15], [9.736, 9.312, 10.374], [3.769, 9.375, 10.257], [8.162, 4.56, 9.234], [3.072, 6.487, 8.215], [7.533, 4.379, 7.718], [8.965, 4.758, 14.765], [8.498, 3.562, 5.403], [2.8, 2.696, 7.34], [2.511, 1.213, 9.754], [1.397, 5.31, 14.317], [3.854, 7.81, 12.712], [9.347, 2.106, 7.379], [7.524, 4.675, 6.131], [0.943, 0.62, 12.133], [7.769, 8.031, 7.46], [5.149, 3.46, 11.594], [6.704, 9.218, 7.49], [10.498, 6.727, 8.674], [6.511, 7.969, 13.55], [3.265, 4.152, 5.256], [8.193, 6.123, 5.747], [9.105, 8.671, 5.22], [4.444, 2.294, 12.467], [9.986, 4.046, 12.421], [9.228, 0.105, 9.478], [9.037, 0.983, 13.674], [9.963, 10.041, 5.533], [0.976, 9.902, 5.013], [5.645, 8.907, 6.305], [2.952, 1.328, 8.205], [5.146, 1.827, 13.835], [0.602, 3.24, 15.968], [5.393, 7.386, 12.507], [4.819, 8.206, 9.844], [1.877, 0.836, 16.821], [6.26, 4.603, 11.692], [8.656, 1.944, 14.916], [2.338, 2.895, 5.784], [8.546, 1.559, 12.222], [3.906, 6.869, 9.574], [6.942, 4.982, 10.241], [3.351, 7.867, 7.38], [0.69, 3.065, 5.652], [9.98, 10.101, 7.155], [4.397, 5.188, 5.894], [3.961, 0.458, 10.076], [5.826, 8.897, 8.8], [5.502, 5.793, 12.464], [5.934, 4.643, 5.691], [2.359, 10.478, 5.628], [3.961, 5.355, 7.463], [3.424, 9.337, 5.206], [2.252, 0.192, 7.261], [2.692, 1.472, 5.034], [4.458, 0.77, 8.469], [8.807, 7.499, 6.353], [10.143, 7.243, 7.216], [4.354, 6.725, 5.28], [10.406, 8.03, 9.625], [9.421, 5.61, 9.17], [8.797, 3.179, 9.863], [9.003, 0.622, 7.936], [7.481, 0.161, 7.507], [0.351, 0.285, 17.118], [4.009, 5.045, 23.558], [5.159, 3.294, 23.983], [7.88, 8.501, 19.882], [5.775, 3.344, 18.357], [0.43, 6.578, 18.664], [4.733, 1.624, 15.744], [10.409, 3.304, 23.987], [1.621, 6.74, 20.347], [4.071, 10.335, 20.02], [1.695, 3.274, 20.272], [2.717, 3.302, 23.933], [6.763, 6.768, 20.351], [5.479, 5.046, 22.169], [9.983, 4.757, 19.431], [5.152, 7.247, 16.388], [5.478, 8.547, 22.166], [10.405, 10.303, 23.982], [5.532, 10.37, 18.535], [7.963, 10.301, 23.932], [8.005, 8.551, 21.975], [5.48, 1.549, 22.164], [8.646, 6.356, 12.612], [2.714, 10.299, 23.929], [1.537, 10.489, 20.208], [4.456, 1.656, 18.161], [2.758, 1.554, 21.974], [4.326, 3.288, 20.097], [2.756, 8.553, 21.97], [2.515, 1.536, 15.496], [5.156, 10.298, 23.979], [5.154, 6.796, 23.981], [10.093, 1.701, 19.27], [5.448, 6.734, 18.358], [1.344, 10.304, 22.456], [3.11, 1.693, 19.821], [8.007, 5.05, 21.977], [10.405, 6.8, 23.983], [5.831, 7.904, 11.052], [7.962, 6.804, 23.932], [6.697, 8.565, 18.345], [6.597, 3.298, 22.457], [8.206, 1.405, 19.853], [1.347, 3.304, 22.458], [1.974, 1.936, 18.067], [6.923, 5.205, 18.26], [8.009, 1.553, 21.976], [6.842, 10.315, 20.363], [7.966, 3.301, 23.934], [3.086, 4.969, 19.815], [4.006, 8.547, 23.555], [9.257, 8.55, 23.56], [8.102, 5.196, 19.835], [6.593, 6.797, 22.458], [9.26, 5.05, 23.561], [2.712, 6.802, 23.925], [4.012, 1.547, 23.558], [1.729, 5.001, 18.278], [0.429, 3.338, 18.322], [6.595, 10.299, 22.457], [0.228, 8.553, 22.17], [1.076, 8.585, 18.699], [7.231, 3.297, 20.16], [9.223, 9.951, 19.471], [4.061, 6.813, 19.936], [9.26, 1.553, 23.561], [2.87, 8.572, 19.827], [0.23, 1.556, 22.17], [2.758, 5.048, 21.972], [1.342, 6.802, 22.454], [2.935, 2.849, 12.958], [1.359, 8.322, 13.666], [0.228, 5.052, 22.168], [0.832, 6.984, 15.014], [3.976, 8.678, 16.246], [2.84, 9.119, 13.28], [3.851, 9.661, 14.592], [2.142, 3.509, 14.603], [8.578, 8.781, 11.386], [2.441, 7.624, 15.908], [8.398, 10.028, 13.861], [8.359, 8.216, 13.202], [3.564, 3.858, 15.498], [4.629, 1.086, 11.371], [9.143, 7.053, 19.419], [5.919, 2.97, 16.445], [2.46, 0.147, 12.483], [2.806, 10.095, 17.16], [9.562, 2.703, 11.36], [0.115, 6.61, 16.7], [6.959, 1.388, 18.377], [9.307, 3.335, 15.735], [0.179, 0.89, 13.567], [9.039, 3.42, 17.426], [4.44, 4.95, 18.232], [5.368, 10.314, 16.483], [0.321, 10.317, 18.866], [9.576, 7.696, 14.552], [4.217, 8.533, 18.275]]}, "structure_after_r2SCAN": {"cell_angstrom": [10.5, 10.5, 29.0], "elements": "O O O O O Si Si Si Si O Si Si O O O O O O O O Si Si O O Si Si O O O O Si O O Si Si O O Si O O Si Si Si Si O Si O O O O O O Si Si O O O Si O O O O O Si O O O O O Si O O Hf O Hf Hf Hf Hf O O O O O O O O O O O Hf O O O O O O O O O O O O O O Hf Hf Hf O O O O O Hf Hf Hf O O O O O Hf Hf Hf Hf Hf Hf O Hf O Hf Hf O O O O O Hf Hf O O Hf O O O Nb Nb Ge O Nb O O O Nb O O O O O O Ge O O Ge O O O O Ge O O", "tags": "01101001111001001110010101100011110000111111101110000111000000000011100122111121112121122122212112121221121221212121121212212222112211112122211211111111111111111111111111", "positions_angstrom": [[1.5, 6.109, 8.348], [0.653, 2.062, 11.188], [0.566, 9.938, 11.228], [9.453, 1.032, 5.021], [7.491, 4.179, 12.673], [4.208, 8.184, 6.026], [9.647, 2.476, 5.816], [8.82, 4.981, 13.149], [9.844, 9.378, 10.363], [3.841, 9.44, 10.332], [8.174, 4.603, 9.226], [3.072, 6.487, 8.215], [7.533, 4.379, 7.718], [9.084, 4.87, 14.752], [8.498, 3.562, 5.403], [2.8, 2.696, 7.34], [2.54, 1.244, 9.766], [1.642, 5.608, 14.279], [3.972, 7.965, 12.792], [9.347, 2.106, 7.379], [7.524, 4.675, 6.131], [1.055, 0.733, 12.044], [7.769, 8.031, 7.46], [5.232, 3.632, 11.474], [6.704, 9.218, 7.49], [10.511, 6.744, 8.673], [6.606, 8.14, 13.552], [3.265, 4.152, 5.256], [8.193, 6.123, 5.747], [9.105, 8.671, 5.22], [4.578, 2.469, 12.386], [10.035, 4.213, 12.366], [9.254, 0.135, 9.477], [9.219, 1.085, 13.736], [9.963, 10.041, 5.533], [0.976, 9.902, 5.013], [5.645, 8.907, 6.305], [2.952, 1.328, 8.205], [5.341, 2.079, 13.746], [0.878, 3.538, 15.928], [5.498, 7.506, 12.537], [4.833, 8.238, 9.86], [2.224, 1.188, 16.774], [6.342, 4.757, 11.685], [8.985, 2.052, 15.014], [2.338, 2.895, 5.784], [8.646, 1.692, 12.329], [3.9, 6.914, 9.578], [7.011, 5.147, 10.236], [3.351, 7.867, 7.38], [0.69, 3.065, 5.652], [9.98, 10.101, 7.155], [4.397, 5.188, 5.894], [4.008, 0.523, 10.09], [5.822, 8.907, 8.794], [5.586, 5.908, 12.528], [5.934, 4.643, 5.691], [2.359, 10.478, 5.628], [3.961, 5.355, 7.463], [3.424, 9.337, 5.206], [2.252, 0.192, 7.261], [2.692, 1.472, 5.034], [4.458, 0.77, 8.469], [8.807, 7.499, 6.353], [10.143, 7.243, 7.216], [4.354, 6.725, 5.28], [10.424, 8.048, 9.628], [9.452, 5.617, 9.154], [8.76, 3.22, 9.896], [9.003, 0.622, 7.936], [7.481, 0.161, 7.507], [0.713, 0.635, 17.093], [4.455, 5.426, 23.496], [5.605, 3.675, 23.921], [8.272, 8.874, 19.818], [6.181, 3.714, 18.252], [0.825, 6.943, 18.631], [5.06, 1.976, 15.685], [10.855, 3.685, 23.925], [2.05, 7.109, 20.286], [4.484, 10.708, 19.929], [2.113, 3.647, 20.209], [3.163, 3.683, 23.872], [7.171, 7.144, 20.292], [5.926, 5.426, 22.107], [10.375, 5.128, 19.365], [5.495, 7.608, 16.313], [5.924, 8.928, 22.105], [10.852, 10.684, 23.92], [5.927, 10.728, 18.422], [8.41, 10.682, 23.871], [8.452, 8.932, 21.913], [5.926, 1.93, 22.102], [8.645, 6.489, 12.648], [3.16, 10.68, 23.868], [1.956, 10.86, 20.16], [4.832, 2.033, 18.058], [3.204, 1.935, 21.913], [4.745, 3.653, 20.016], [3.202, 8.934, 21.908], [2.822, 1.882, 15.438], [5.602, 10.678, 23.918], [5.6, 7.176, 23.92], [10.508, 2.055, 19.261], [5.84, 7.105, 18.266], [1.79, 10.685, 22.395], [3.525, 2.068, 19.749], [8.453, 5.431, 21.916], [10.851, 7.181, 23.921], [5.881, 7.946, 11.043], [8.408, 7.185, 23.871], [7.086, 8.933, 18.279], [7.044, 3.679, 22.395], [8.59, 1.786, 19.776], [1.794, 3.685, 22.397], [2.351, 2.297, 18.008], [7.32, 5.58, 18.188], [8.455, 1.934, 21.914], [7.249, 10.696, 20.293], [8.412, 3.682, 23.872], [3.498, 5.339, 19.737], [4.453, 8.928, 23.494], [9.703, 8.931, 23.499], [8.494, 5.573, 19.768], [7.04, 7.178, 22.396], [9.706, 5.431, 23.5], [3.159, 7.183, 23.864], [4.458, 1.928, 23.496], [2.116, 5.362, 18.217], [0.802, 3.692, 18.273], [7.041, 10.68, 22.395], [0.674, 8.934, 22.109], [1.472, 8.958, 18.666], [7.63, 3.67, 20.098], [9.615, 10.322, 19.426], [4.479, 7.182, 19.858], [9.707, 1.934, 23.5], [3.284, 8.946, 19.759], [0.676, 1.937, 22.109], [3.204, 5.428, 21.911], [1.789, 7.182, 22.392], [3.093, 3.06, 12.897], [1.543, 8.681, 13.703], [0.674, 5.432, 22.107], [1.097, 7.28, 14.976], [4.279, 9.012, 16.164], [3.055, 9.386, 13.258], [4.116, 9.984, 14.503], [2.421, 3.812, 14.544], [8.729, 8.922, 11.46], [2.762, 7.948, 15.857], [8.538, 10.151, 13.96], [8.472, 8.354, 13.244], [3.88, 4.186, 15.369], [4.742, 1.237, 11.31], [9.538, 7.424, 19.373], [6.293, 3.316, 16.337], [2.603, 0.348, 12.387], [3.185, 10.468, 17.102], [9.596, 2.822, 11.38], [0.433, 6.974, 16.687], [7.338, 1.749, 18.298], [9.568, 3.518, 15.747], [0.334, 0.929, 13.506], [9.358, 3.679, 17.45], [4.834, 5.312, 18.148], [5.723, 10.669, 16.382], [0.718, 10.686, 18.841], [9.8, 7.81, 14.48], [4.591, 8.895, 18.191]]}, "run_times": ["melt and quench of 2 cells with the learned potential PET-MAD, 64 runs (170 atoms): 2,487 to 5,472 s each on 4 vCPUs (AMD EPYC, Intel Xeon).", "r²SCAN relaxation, 128 runs (170 atoms): 121 to 1,749 s each on 16 vCPUs (AMD EPYC, Intel Xeon).", "HSE06 single point, 4 runs (170 atoms): 461 to 986 s each on 16 vCPUs (AMD EPYC, Intel Xeon)."]}